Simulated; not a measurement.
{"formula": "YCrPaO6", "space_group": "P312", "property": "magnetic ground state among collinear orders", "method": {"name": "r²SCAN", "program": "dft", "known_error": "On insulators without a U in our tests, it told rightly whether a magnet has a net moment or is an antiferromagnet in 124 of 135, missed measured ordered moments by 0.4 μB on average, and gave an order to 9 of 22 that really have none. Its competing phases and elements may have used any of our builds. Put on one zero, their energies agreed within 0.13 meV per atom in nine of ten, but about one magnetic run in fifty ended in another state."}, "notes": ["The moments are spins alone, and a site's is that within a sphere whose radius is about 0.4 of its atom's shortest bond.", "The values with spin–orbit coupling rest on a further run, with no atom moved and the spins started along c. All the others leave it out.", "Few compounds of Pa have been made, so a missing competing phase is likelier than usual."], "caution": "Some of these results are doubtful; see the notes after them.", "values": {"magnetic_order": "antiferromagnetic", "kind_of_order_is_decided_in_this_method": true, "net_moment_μB_per_formula_unit": 0.0, "site_moments_μB": {"Cr": [1.69, -1.69]}, "with_spin_orbit": {"sizes_of_spin_moments_μB": {"Cr": 1.69}}, "without_it_on_the_same_k_points": {"sizes_of_spin_moments_μB": {"Cr": 1.69}}, "list_of_orders": [{"order": "the ground state's order (spins opposed in all of the Cr–Cr pairs at 4.75 Å and none at 5.30 Å)", "energy_meV_per_magnetic_atom": -3.0}, {"order": "parallel spins", "energy_meV_per_magnetic_atom": 0}, {"order": "spins opposed in all of the Cr–Cr pairs at 4.75 Å and 2/3 at 5.30 Å", "energy_meV_per_magnetic_atom": 2.9}, {"order": "spins opposed in half of the Cr–Cr pairs at 4.75 Å and 2/3 at 5.30 Å", "energy_meV_per_magnetic_atom": 3.9}]}, "structure": {"cell": {"a": 5.302, "c": 4.755}, "sites": [["Y", "1a", 0, 0, 0], ["Cr", "1c", "1/3", "2/3", 0], ["Pa", "1f", "2/3", "1/3", 0.5], ["O", "6l", 0.0248, 0.3763, 0.2325]], "relaxed_in": "r²SCAN", "starting_structure": "a calculated one from the Alexandria database"}, "ground_state": {"method": "r²SCAN", "program": "dft", "energy_above_hull_meV_per_atom": 238}, "notes_on_the_results": {"notes": ["By their coarse meshes of k-points, the list's energies can be several meV off.", "Spins are opposed in all of the Cr–Cr pairs at 4.75 Å and in none at 5.30 Å. The spins form alternating (001) layers, 4.8 Å apart.", "This is the lowest state found from ten collinear starts. The list's distances and energies, per Cr, are from rougher runs with fewer k-points, on the structure relaxed from parallel spins. With the full k-points, and relaxed only where that promised a gain, this state lies 3.0 meV per Cr below parallel spins. Relaxing this order promised next to no gain, so its structure is the one to which the parallel start relaxed. The list leaves out further states, from +4.2 up. In the list, the state at 0 is a metal.", "Without a U, the gap in r²SCAN of a compound with moments on an open d shell can be several times too narrow."]}}